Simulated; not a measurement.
{"formula": "MgZrIrPt", "space_group": "I-4m2", "property": "relaxed structure and formation energy", "method": {"name": "r²SCAN", "program": "our DFT code", "known_error": "On alloys and other crystals with few anions or none in our tests, it missed measured formation enthalpies by 0.05 eV per atom and volumes by 1.5% on average. Its competing phases and elements may have used any of our builds. Put on one zero, their energies agreed within 0.13 meV per atom in nine of ten, but about one magnetic run in fifty ended in another state."}, "notes": ["A learned potential took the relaxation's first steps, and DFT finished it. No distortion of lower symmetry was looked for, except any that an order of spins or orbitals brings, so the crystal may be unstable against one.", "The values with spin–orbit coupling rest on a further run, with no atom moved. All the others leave it out. In our tests on six compounds, our DFT code and VASP differed by 0.01 eV per atom on average in the coupling's effect on the formation energy.", "The hull is built from a list of measured and predicted phases of these elements, in the same method. Most of those were relaxed by a learned potential and then loosely by DFT, which in a few left the potential's cell as it was.", "In our tests the cohesive energies of 22 transition metals missed by 0.4 eV per atom on average, and a compound carries its elements' errors in proportion.", "The states at the Fermi level are averaged over about 0.1 eV.", "The formation energy is relative to hcp Mg, ω-Zr (lower in r²SCAN than its usual form), fcc Ir and fcc Pt.", "Our list of phases has no other structure of this formula, so none was compared."], "structure": {"cell": {"a": 4.306, "c": 7.179}, "sites": [["Mg", "2a", 0, 0, 0], ["Zr", "2b", 0, 0, 0.5], ["Ir", "2c", 0, 0.5, 0.25], ["Pt", "2d", 0, 0.5, 0.75]], "relaxed_in": "r²SCAN", "before_relaxation": {"source": "a calculated one from the Alexandria database", "space_group": "I-4m2", "cell": {"a": 4.335, "c": 7.233}, "sites": [["Mg", "2a", 0, 0, 0], ["Zr", "2b", 0, 0, 0.5], ["Ir", "2c", 0, 0.5, 0.25], ["Pt", "2d", 0, 0.5, 0.75]]}}, "values": {"formation_energy_eV_per_atom": -0.919, "energy_above_hull_meV_per_atom": 30, "cohesive_energy_eV_per_atom": 5.97, "band_gap_eV": 0.0, "states_at_fermi_level_per_eV_per_atom": 0.25, "unenhanced_sommerfeld_coefficient_mJ_per_K2_per_mol_of_atoms": 0.6, "density_g_per_cm3": 12.54, "volume_Å3_per_atom": 16.64, "magnetic_order": "none", "formation_energy_with_spin_orbit_eV_per_atom": -0.898, "band_gap_with_spin_orbit_eV": 0.0, "states_at_fermi_level_with_spin_orbit_per_eV_per_atom": 0.28, "dimensions_of_bonding": 3, "is_polar": false, "nearest_neighbours_Å": {"Mg–Ir": 2.8, "Mg–Pt": 2.8, "Zr–Ir": 2.8}, "neighbours": {"Mg": "4 Ir at 2.80 Å, 4 Pt at 2.80 Å and 4 Zr at 3.05 Å [cuboctahedron]", "Zr": "4 Ir at 2.80 Å, 4 Pt at 2.80 Å and 4 Mg at 3.05 Å [cuboctahedron]", "Ir": "4 Mg at 2.80 Å, 4 Zr at 2.80 Å and 4 Pt at 3.05 Å [cuboctahedron]", "Pt": "4 Mg at 2.80 Å, 4 Zr at 2.80 Å and 4 Ir at 3.05 Å [cuboctahedron]"}, "lowest_mixture_of_other_formulas": [{"formula": "MgZrIr2", "space_group": "Fm-3m", "share_of_atoms": 0.5, "formation_energy_eV_per_atom": -0.839, "structure_is_from": "the Materials Project"}, {"formula": "MgPt", "space_group": "P4/mmm", "share_of_atoms": 0.25, "formation_energy_eV_per_atom": -0.912, "structure_is_by_analogy": true}, {"formula": "ZrPt", "space_group": "Cmcm", "share_of_atoms": 0.25, "formation_energy_eV_per_atom": -1.207, "structure_is_from": "the Materials Project"}], "energy_above_that_mixture_meV_per_atom": 30}, "notes_on_the_results": {"notes": ["No lower state came from starting with parallel spins."]}, "run_times": {"relaxation_and_ground_state": ["The learned potential PET-MAD, first guess at the structure, which DFT may not use (4 atoms): 12 s on 4 vCPUs (AMD EPYC).", "Our DFT code, r²SCAN single point, 4 runs (4 atoms): from 6 s (8×8×8 k-mesh, light settings) to 9 s (8×8×8 k-mesh, spin-polarised, light settings) on 4 vCPUs (AMD EPYC), summing to 30 s.", "Our DFT code, r²SCAN relaxation (4 atoms, 600 k-points, 6 steps): 13 s on 4 vCPUs (AMD EPYC).", "Our DFT code, r²SCAN relaxation (4 atoms, 3,456 k-points, 5 steps): 17 s on 16 vCPUs (Intel Xeon).", "Our DFT code, r²SCAN single point with band energies (4 atoms, 9×9×9 k-mesh, bands at 307 k-points): 9 s on 4 vCPUs (AMD EPYC).", "Our DFT code, r²SCAN single point with density of states (4 atoms, 2,000 k-points): 16 s on 4 vCPUs (AMD EPYC).", "Our DFT code, r²SCAN+SOC single point with density of states (4 atoms, 2,000 k-points): 16 s on 16 vCPUs (AMD EPYC).", "Together these used 14 vCPU-minutes."]}}